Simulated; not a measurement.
{"material": "amorphous SiO₂/largely crystalline HfO₂ with an oxide layer of Ta, at 3.6×10¹⁴ cations/cm²", "family": "thinner and thicker dipole layers between amorphous silica and largely crystalline hafnia", "design": {"dopant": "Ta", "codopant": null, "share": 50, "cations": 4}, "added_cations_1e14_per_cm2": {"Ta": 3.63}, "method": "Learned potentials made this structure. NEP89 quenched the two films, and PET-MAD relaxed them, and then, with every mass set to 25 u, melted the middle of the stack at 5000 K, held it at 3200 K for 4.5 ps, cooled it to 1400 K in 9 ps and then to 100 K, and relaxed it. r²SCAN at 500 eV (PAW, Γ point, dipole correction) then relaxed it for up to 12 steps, towards 0.12 eV/Å. Atoms tagged 0 stayed where the potentials put them, and those tagged 2 moved as one body. The undoped stacks' and crystalline oxides' values were calculated beforehand in the DFT code, with the same PAW files. A threshold shift is the vacuum step of a blank, which is the same stack with a layer of HfO₂, less this stack's. The blank's layer has as many cations as this one. What HSE06 adds to the blank is taken from a blank with eight. No cell was tested for whether bonds still join the silica to the hafnia.", "check_against_measurements": "At this dose the method failed its check. With La, Al and Y, mean shifts from the blank were 0.165 V off, where predicting no shift gives 0.166, though the three came out in the measured order. From the stack with no layer, which wasn't the check's zero, they were 0.05 V off. The measured values were interpolated or scaled from other doses, and the other elements and quantities are unchecked at this one. Measured with Ta alone, in other stacks: about +0.1 V from a cap of unknown dose (Sato et al., VLSI Symposium 2008).", "limits": "There is no silicon channel, gate metal or fixed charge, and the layer was put at the interface by hand. The potentials have no explicit long-range electrostatics. PET-MAD's energies favour large dipoles more than r²SCAN's do, so it probably exaggerates differences between layers. The slab's free faces can set its gap. The melt's height is fixed by an assumed volume for each oxide, which the added thickness mostly repeats.", "note": "This is one small glass. Its step scatters from glass to glass by 0.6 to 1.2 V, depending on the layer, so only the mean of many is a prediction. A state's shares are as the DFT code divides it among the atoms, and another division would give other shares.", "zero_of_the_shifts": "The blank only adds HfO₂ to HfO₂, which should shift nothing, yet its vacuum step lies 0.21 ± 0.05 V from that of the stack with no layer, for an unknown cause. So the zero of these shifts is unsure by about that much, and those from the blank were mostly more negative than the measured ones.", "threshold_shift_of_all_cells_V": {"mean": -0.264, "standard_error": 0.068, "cells": 128, "mean_from_the_stack_with_no_layer": -0.051}, "r2SCAN": {"vacuum_step_hafnia_less_silica_eV": -1.736, "slab_gap_eV": 3.929, "highest_filled_state_shares": {"O": 0.96, "Si": 0.0, "Hf": 0.04, "Ta": 0.0}, "lowest_empty_state_shares": {"O": 0.34, "Si": 0.0, "Hf": 0.06, "Ta": 0.59}, "threshold_shift_V": -0.106, "largest_force_left_eV_per_angstrom": 0.075, "dopants": {"Ta": {"effective_coordination_number": 5.2, "oxygen_bond_angstrom": 1.958, "share_of_its_oxygens_on_Si": 0.11, "share_of_its_oxygens_on_Hf": 0.72}}, "Si_O_Si_bridges": 45, "oxygens_on_one_Si": 6, "O_O_bonds": 0}, "structure_from_the_learned_potentials": {"cell_angstrom": [10.5, 10.5, 28.0], "elements": "O Si O Si O O O Si Si Si Si O O O O O O O Si O O O O O O O O Si Si O O O Si Si Si Si O O O O O Si O Si Si O O Si O O O Si Si Si O O Si O O O O O O O O O O Si Si O O Si O O O Hf Hf O O O O Hf Hf O O Hf O O O Hf Hf O Hf O O O O O O Hf Hf Hf O Hf Hf O O O O O O O O O Hf Hf Hf O O O O Hf Hf O O O Hf O O Hf O Hf Hf O Hf O O O O Hf O O O O O Ta O O O O Ta O O Ta O O Ta O", "tags": "00011100100010000111001100100010110000110000111000011111110011111011111012211122112222122111112111222211121111111112222122222211112121212212222211111111111111", "positions_angstrom": [[5.39, 8.342, 5.758], [2.246, 3.444, 5.842], [2.34, 6.485, 7.826], [2.339, 8.772, 11.423], [9.113, 5.209, 10.616], [3.516, 4.122, 18.928], [1.194, 2.421, 5.124], [0.856, 8.887, 6.34], [7.748, 4.569, 10.019], [4.861, 2.137, 6.456], [2.404, 6.354, 6.197], [0.125, 1.775, 7.449], [9.231, 9.649, 10.65], [1.341, 10.381, 5.903], [5.27, 7.155, 8.073], [6.27, 3.005, 6.468], [5.158, 4.375, 8.317], [3.234, 3.689, 10.05], [1.731, 1.237, 11.27], [3.975, 5.97, 10.543], [3.773, 2.955, 5.549], [7.704, 4.504, 8.352], [7.99, 4.359, 15.617], [3.25, 5.105, 12.784], [3.962, 6.274, 5.828], [1.108, 8.76, 7.938], [2.508, 8.081, 9.973], [6.443, 4.4, 7.321], [5.823, 9.786, 6.371], [7.312, 9.922, 5.782], [7.207, 0.543, 9.931], [1.628, 7.661, 5.602], [3.857, 6.633, 13.266], [6.702, 1.768, 10.843], [0.986, 2.712, 8.429], [5.941, 8.342, 8.929], [6.418, 5.698, 6.329], [5.719, 9.681, 8.0], [2.674, 10.368, 11.292], [0.787, 8.63, 11.82], [4.353, 1.982, 8.007], [0.433, 1.247, 5.946], [5.031, 0.62, 5.898], [8.786, 10.09, 6.335], [10.144, 9.756, 11.977], [5.418, 8.084, 10.439], [3.13, 7.894, 12.521], [1.553, 7.498, 8.839], [9.752, 8.802, 6.072], [9.444, 0.815, 5.483], [1.853, 4.984, 5.506], [2.939, 4.88, 11.139], [0.102, 5.22, 10.018], [5.402, 6.559, 11.03], [0.305, 0.749, 11.933], [2.369, 2.324, 12.304], [6.537, 1.813, 13.843], [5.302, 2.367, 10.324], [0.121, 3.906, 9.076], [8.699, 10.322, 7.951], [7.545, 8.407, 9.161], [6.583, 5.582, 10.532], [5.095, 2.464, 14.153], [0.259, 6.667, 9.316], [1.471, 1.767, 9.722], [2.088, 3.343, 7.44], [1.343, 5.14, 11.066], [8.214, 9.875, 9.425], [4.483, 3.13, 9.164], [7.672, 3.072, 10.661], [6.472, 1.157, 12.342], [5.295, 6.881, 6.471], [6.222, 9.382, 17.284], [7.766, 0.644, 22.872], [7.437, 9.394, 21.058], [10.097, 5.933, 18.79], [7.303, 4.193, 17.594], [0.762, 7.616, 19.1], [10.206, 0.649, 22.821], [4.909, 9.4, 20.862], [9.917, 0.728, 15.075], [3.095, 2.608, 14.17], [1.075, 4.144, 21.347], [2.514, 4.143, 22.874], [4.956, 7.649, 22.82], [8.911, 5.894, 22.447], [8.83, 4.089, 18.889], [7.765, 4.144, 22.876], [2.188, 2.394, 21.059], [10.008, 2.31, 18.728], [7.205, 0.712, 17.34], [3.407, 2.478, 17.167], [4.584, 5.908, 18.754], [6.064, 0.673, 19.14], [2.515, 0.643, 22.873], [7.912, 2.707, 13.611], [8.671, 2.356, 16.994], [0.775, 0.637, 19.236], [7.438, 2.395, 21.06], [3.66, 5.893, 22.448], [3.661, 9.392, 22.447], [6.325, 4.146, 21.349], [8.747, 7.774, 19.046], [7.316, 7.654, 17.689], [10.083, 9.397, 18.714], [2.187, 9.394, 21.059], [6.028, 4.167, 19.244], [3.636, 7.706, 18.512], [5.376, 6.617, 12.657], [0.878, 4.229, 19.146], [8.645, 6.059, 17.254], [3.066, 5.785, 17.235], [6.151, 2.478, 17.341], [0.5, 5.389, 16.893], [4.684, 2.385, 18.778], [1.074, 0.644, 21.348], [8.911, 2.395, 22.449], [10.206, 4.149, 22.818], [10.16, 2.401, 20.863], [8.763, 0.524, 18.653], [7.766, 7.644, 22.873], [1.075, 7.644, 21.345], [8.911, 9.394, 22.448], [2.515, 7.643, 22.871], [10.159, 9.403, 20.862], [10.159, 5.903, 20.862], [4.658, 9.435, 18.673], [0.584, 9.909, 16.986], [0.881, 2.446, 17.269], [2.822, 7.652, 16.39], [2.188, 5.893, 21.059], [2.223, 0.698, 17.088], [6.325, 7.644, 21.347], [3.524, 0.624, 18.802], [6.324, 0.644, 21.347], [6.037, 7.67, 19.258], [7.438, 5.893, 21.061], [10.206, 7.649, 22.818], [3.456, 9.513, 16.829], [3.66, 2.393, 22.449], [4.91, 2.4, 20.865], [4.955, 4.148, 22.82], [4.956, 0.646, 22.819], [4.909, 5.903, 20.864], [8.754, 8.991, 16.677], [9.585, 5.437, 15.579], [7.131, 1.034, 15.2], [9.512, 9.391, 13.431], [10.262, 3.806, 14.692], [2.456, 1.071, 15.137], [9.062, 2.377, 15.068], [1.198, 8.173, 15.349], [3.816, 6.934, 14.842], [2.199, 4.026, 17.335], [6.101, 5.937, 17.356], [2.409, 3.99, 15.432], [10.076, 9.153, 15.276], [9.429, 7.106, 14.857]]}, "structure_after_r2SCAN": {"cell_angstrom": [10.5, 10.5, 28.0], "elements": "O Si O Si O O O Si Si Si Si O O O O O O O Si O O O O O O O O Si Si O O O Si Si Si Si O O O O O Si O Si Si O O Si O O O Si Si Si O O Si O O O O O O O O O O Si Si O O Si O O O Hf Hf O O O O Hf Hf O O Hf O O O Hf Hf O Hf O O O O O O Hf Hf Hf O Hf Hf O O O O O O O O O Hf Hf Hf O O O O Hf Hf O O O Hf O O Hf O Hf Hf O Hf O O O O Hf O O O O O Ta O O O O Ta O O Ta O O Ta O", "tags": "00011100100010000111001100100010110000110000111000011111110011111011111012211122112222122111112111222211121111111112222122222211112121212212222211111111111111", "positions_angstrom": [[5.39, 8.342, 5.758], [2.246, 3.444, 5.842], [2.34, 6.485, 7.826], [2.343, 8.853, 11.396], [9.103, 5.188, 10.615], [3.36, 4.397, 18.643], [1.194, 2.421, 5.124], [0.856, 8.887, 6.34], [7.739, 4.552, 10.011], [4.861, 2.137, 6.456], [2.404, 6.354, 6.197], [0.125, 1.775, 7.449], [9.312, 9.687, 10.502], [1.341, 10.381, 5.903], [5.27, 7.155, 8.073], [6.27, 3.005, 6.468], [5.158, 4.375, 8.317], [3.21, 3.746, 9.998], [1.772, 1.306, 11.206], [3.975, 6.003, 10.536], [3.773, 2.955, 5.549], [7.704, 4.504, 8.352], [7.846, 4.618, 15.304], [3.233, 5.165, 12.76], [3.962, 6.274, 5.828], [1.108, 8.76, 7.938], [2.49, 8.111, 9.97], [6.443, 4.4, 7.321], [5.823, 9.786, 6.371], [7.312, 9.922, 5.782], [7.158, 0.5, 9.906], [1.628, 7.661, 5.602], [3.841, 6.71, 13.222], [6.658, 1.754, 10.77], [0.986, 2.712, 8.429], [5.941, 8.342, 8.929], [6.418, 5.698, 6.329], [5.719, 9.681, 8.0], [2.709, 10.44, 11.259], [0.799, 8.751, 11.842], [4.353, 1.982, 8.007], [0.433, 1.247, 5.946], [5.031, 0.62, 5.898], [8.786, 10.09, 6.335], [10.148, 9.882, 11.846], [5.432, 8.089, 10.442], [3.154, 7.974, 12.466], [1.553, 7.498, 8.839], [9.752, 8.802, 6.072], [9.444, 0.815, 5.483], [1.853, 4.984, 5.506], [2.928, 4.913, 11.109], [0.092, 5.223, 10.012], [5.41, 6.563, 11.026], [0.322, 0.859, 11.814], [2.36, 2.465, 12.18], [6.407, 1.944, 13.674], [5.258, 2.388, 10.308], [0.121, 3.906, 9.076], [8.699, 10.322, 7.951], [7.546, 8.386, 9.149], [6.576, 5.559, 10.548], [4.99, 2.641, 13.974], [0.252, 6.669, 9.311], [1.546, 1.771, 9.653], [2.088, 3.343, 7.44], [1.332, 5.168, 11.061], [8.19, 9.865, 9.387], [4.454, 3.148, 9.141], [7.658, 3.032, 10.586], [6.392, 1.151, 12.26], [5.295, 6.881, 6.471], [6.073, 9.675, 16.987], [7.6, 0.951, 22.547], [7.272, 9.701, 20.734], [9.911, 6.234, 18.462], [7.142, 4.493, 17.273], [0.6, 7.909, 18.762], [10.041, 0.956, 22.496], [4.743, 9.707, 20.538], [9.801, 0.998, 14.831], [3.008, 2.869, 14.039], [0.91, 4.451, 21.022], [2.349, 4.45, 22.549], [4.79, 7.955, 22.496], [8.746, 6.201, 22.122], [8.661, 4.399, 18.578], [7.6, 4.451, 22.551], [2.023, 2.701, 20.735], [9.847, 2.611, 18.419], [7.066, 0.994, 17.076], [3.254, 2.767, 16.863], [4.419, 6.199, 18.448], [5.91, 0.974, 18.842], [2.35, 0.95, 22.549], [7.73, 2.897, 13.389], [8.521, 2.649, 16.715], [0.633, 0.938, 18.903], [7.272, 2.702, 20.735], [3.494, 6.2, 22.124], [3.495, 9.699, 22.122], [6.16, 4.452, 21.024], [8.572, 8.044, 18.738], [7.145, 7.938, 17.367], [9.911, 9.671, 18.408], [2.022, 9.701, 20.734], [5.866, 4.477, 18.921], [3.471, 8.018, 18.247], [5.371, 6.638, 12.654], [0.708, 4.52, 18.837], [8.464, 6.345, 16.927], [2.825, 6.099, 17.045], [6.007, 2.767, 17.027], [0.305, 5.658, 16.592], [4.54, 2.684, 18.457], [0.909, 0.951, 21.023], [8.746, 2.701, 22.124], [10.041, 4.456, 22.493], [9.995, 2.708, 20.538], [8.622, 0.816, 18.373], [7.601, 7.951, 22.548], [0.91, 7.951, 21.021], [8.745, 9.701, 22.123], [2.35, 7.949, 22.547], [9.994, 9.71, 20.537], [9.994, 6.21, 20.537], [4.508, 9.736, 18.362], [0.463, 10.136, 16.718], [0.712, 2.739, 16.966], [2.646, 7.957, 16.172], [2.022, 6.199, 20.734], [2.051, 0.982, 16.859], [6.16, 7.951, 21.023], [3.379, 0.931, 18.527], [6.159, 0.95, 21.022], [5.874, 7.959, 18.936], [7.273, 6.2, 20.736], [10.041, 7.956, 22.493], [3.309, 9.816, 16.557], [3.495, 2.7, 22.124], [4.745, 2.707, 20.54], [4.79, 4.455, 22.495], [4.791, 0.952, 22.495], [4.744, 6.21, 20.539], [8.613, 9.278, 16.423], [9.422, 5.718, 15.253], [7.02, 1.193, 15.003], [9.344, 9.638, 13.218], [10.117, 4.085, 14.368], [2.267, 1.329, 14.91], [8.949, 2.652, 14.798], [1.065, 8.432, 15.046], [3.746, 7.097, 14.774], [2.028, 4.319, 17.073], [5.918, 6.227, 17.028], [2.234, 4.304, 15.192], [9.942, 9.418, 15.03], [9.27, 7.407, 14.585]]}, "run_times": ["melt and quench of 2 cells with the learned potential PET-MAD, 64 runs (158 atoms): 1,997 to 5,531 s each on 4 vCPUs (AMD EPYC, Intel Xeon).", "r²SCAN relaxation, 128 runs (158 atoms): 118 to 1,079 s each on 16 vCPUs (AMD EPYC, Intel Xeon).", "HSE06 single point, 4 runs (158 atoms): 459 to 984 s each on 16 vCPUs (AMD EPYC, Intel Xeon)."]}